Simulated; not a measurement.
{"formula": "Zr2ON2", "space_group": "C2/m", "property": "relaxed structure and formation energy", "method": {"name": "r²SCAN", "program": "dft", "known_error": "On compounds other than oxides and halides in our tests, it missed measured formation enthalpies by 0.06 eV per atom and volumes by 1.6% on average. Its competing phases and elements may have used any of our builds. Put on one zero, their energies agreed within 0.13 meV per atom in nine of ten, but about one magnetic run in fifty ended in another state."}, "notes": ["A learned potential took the relaxation's first steps, and DFT finished it. No distortion of lower symmetry was looked for, except any that an order of spins or orbitals brings, so the crystal may be unstable against one.", "The hull is built from a list of measured and predicted phases of these elements, in the same method. Most of those were relaxed by a learned potential and then loosely by DFT, which in a few left the potential's cell as it was.", "In our tests the cohesive energies of 22 transition metals missed by 0.4 eV per atom on average, and a compound carries its elements' errors in proportion.", "A label such as Zr1 counts that element's sites, in the structure's order.", "The formation energy is relative to ω-Zr (lower in r²SCAN than its usual form), O₂ molecules and N₂ molecules.", "The gap in r²SCAN is typically 20 to 30% too narrow, by our tests."], "values": {"formation_energy_eV_per_atom": -2.316, "energy_above_hull_meV_per_atom": 89, "cohesive_energy_eV_per_atom": 7.08, "band_gap_eV": 2.11, "gap_is_direct": false, "least_direct_gap_eV": 2.32, "density_g_per_cm3": 5.35, "volume_Å3_per_atom": 14.05, "magnetic_order": "none", "dimensions_of_bonding": 3, "is_polar": false, "nearest_neighbours_Å": {"Zr–O": 2.08, "Zr–N": 2.09}, "neighbours": {"Zr1": "2 O at 2.08 and 2.10 Å and 4 N (2 at 2.17, 1 at 2.21 and 1 at 2.66 Å)", "Zr2": "5 N at 2.09 to 2.36 Å and 1 O at 2.12 Å [ZrN₅O octahedron, uneven bonds, angles 79 to 100°]", "O": "3 Zr (1 at 2.08, 1 at 2.10 and 1 at 2.12 Å)", "N1": "5 Zr (4 at 2.15 to 2.36 and 1 at 2.66 Å)", "N2": "4 Zr (1 at 2.09, 2 at 2.17 and 1 at 2.32 Å)"}, "shortest_distances_of_other_pairs_Å": {"Zr–Zr": 3.24}, "lowest_mixture_of_other_formulas": [{"formula": "Zr3O3N2", "space_group": "Cm", "share_of_atoms": 0.533, "formation_energy_eV_per_atom": -2.903, "structure_is_from": "the Materials Project"}, {"formula": "Zr3N4", "space_group": "Pnma", "share_of_atoms": 0.467, "formation_energy_eV_per_atom": -1.806, "structure_is_from": "the Materials Project"}], "energy_above_that_mixture_meV_per_atom": 75}, "structure": {"cell": {"a": 10.667, "b": 4.249, "c": 6.914, "beta": 116.29}, "sites": [["Zr", "4i", 0.0205, 0, 0.2814], ["Zr", "4i", 0.326, 0, 0.9058], ["O", "4i", 0.1367, 0, 0.6178], ["N", "4i", 0.1586, 0, 0.0424], ["N", "4i", 0.4686, 0, 0.7741]], "relaxed_in": "r²SCAN", "before_relaxation": {"source": "a calculated one from the Alexandria database", "space_group": "C2/m", "cell": {"a": 10.687, "b": 4.311, "c": 6.908, "beta": 115.65}, "sites": [["Zr", "4i", 0.021, 0, 0.2792], ["Zr", "4i", 0.3268, 0, 0.9071], ["O", "4i", 0.1379, 0, 0.6169], ["N", "4i", 0.1582, 0, 0.0474], ["N", "4i", 0.4708, 0, 0.7738]]}}, "notes_on_the_results": {"notes": ["Through its 2 O and 4 N, Zr1 shares edges with 7 Zr, and corners with 4 Zr (Zr–O/N–Zr 153 to 167°). Through its 1 O and 5 N, Zr2 shares edges with 8 Zr, and corners with 4 Zr (Zr–O/N–Zr 153 to 167°).", "The crystal lies 89 meV per atom above another structure of this formula, one from the Materials Project in space group P1. That structure has a formation energy of −2.404 eV per atom and 13.1 Å³ per atom, and is listed with 40 atoms in its primitive cell. On its own mesh of k-points, that structure's gap is 2.1 eV in r²SCAN.", "No moments survive from a start with parallel spins.", "The band gap is indirect, from a point near k = (0.24, 0.19, 0.09) to a point near k = (1, 0.22, 0). The least direct gap lies at a point near k = (0.8, 0.21, 0). Here k is in the reciprocal axes of the conventional cell."]}, "run_times": {"relaxation_and_ground_state": ["The learned potential PET-MAD, first guess at the structure, which DFT may not use (10 atoms): 11 s on 4 vCPUs (Intel Xeon).", "r²SCAN single point, 2 runs (10 atoms): 15 s (72 k-points, spin-polarised) and 18 s (288 k-points) on 4 vCPUs (Intel Xeon).", "r²SCAN relaxation (10 atoms, 72 k-points, 7 steps): 24 s on 4 vCPUs (Intel Xeon).", "r²SCAN single point with band energies, 2 runs (10 atoms, 72 k-points): 10 s (bands at 37 k-points) and 19 s (bands at 143 k-points) on 4 vCPUs (Intel Xeon).", "Together these used 6.5 vCPU-minutes."]}}